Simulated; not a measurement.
{"formula": "Fe2TiO4", "space_group": "C2/c", "property": "lattice thermal conductivity", "of": {"temperature_K": 300}, "method": {"name": "the phonons' Boltzmann equation with three-phonon, four-phonon and isotope scattering but none by spins, and wave-like tunnelling between branches, on forces from r²SCAN+U", "program": "The DFT code, phono3py 4.13 and FourPhonon 1.3, with our own scripts for the force constants", "known_error": "In our test of r²SCAN near 300 K on 7 crystals with such strongly damped phonons, it was typically a factor of 1.4 from the measured value, and mostly too low. None of those was a metal or a magnet, or held hydrogen."}, "notes": ["The crystal is taken as perfectly ordered, and any mixing of its elements on one kind of site, as in a solid solution, would usually lower the conductivity, and greatly if their masses differ widely.", "The conductivity is a mean over directions, for the perfect lattice as it is at 0 K, whether or not that survives to this temperature.", "The force constants were fitted to the forces in 68 randomly displaced supercells, with Born charges found by perturbation theory with PBEsol+U, on the crystal as relaxed in that, with a U of 3.5 eV on Fe.", "The forces are those of the ferrimagnetic state that was calculated, at 0 K. Heat that the spins carry is left out, and so is their scattering of phonons. That scattering would lower the lattice's part, above all where the spins are disordered. In our test at 300 K, MnF₂, MnO and MnTe, and NiO and Fe₂O₃ with a U, came out at 0.7 to 1.4 times their measured conductivities, but Cr₂O₃ at 3.4 times.", "The strongest bonds set the cubic forces' share, which says little of a loosely held atom.", "The carriers' medians are weighted by the heat that each mode carries, and that of the free path needn't be the product of the other two. These medians follow whichever modes still carry the heat, so more scattering can raise them.", "Branches are counted from the lowest at each wavevector.", "The phonons' mesh has 126 wavevectors, and a listed mode's share of the heat is that of all its equivalent wavevectors together. The modes nearest Γ also stand for the longer waves that the mesh misses, so their shares, and those of the lowest frequencies, depend on the mesh.", "Tunnelling between branches is in the conductivity, and is left out of the shares of the heat and of the medians.", "An element's sites are numbered in the order in which the structure lists them.", "The heat capacity and the diffusivity too are the vibrations' alone.", "Wavevectors q are in the reciprocal axes of the conventional cell.", "The remaining notes are on the crystal's structure and ground state.", "In our tests on oxides, the gap in r²SCAN with a U missed measured ones by 0.5 eV on average, and was about as often too wide as too narrow.", "r²SCAN+U can choose the wrong magnetic order, or give one to a crystal that really has none."], "caution": "Some of these results are doubtful; see the notes after them.", "structure": {"cell": {"a": 10.361, "b": 6.146, "c": 10.282, "beta": 106.91}, "sites": [["Fe", "4a", 0, 0, 0], ["Fe", "4c", 0.25, 0.25, 0], ["Fe", "8f", 0.1842, 0.2514, 0.3078], ["Ti", "4b", 0, 0.5, 0], ["Ti", "4e", 0, 0.7635, 0.25], ["O", "8f", 0.1083, 0.2592, 0.1032], ["O", "8f", 0.1094, 0.4828, 0.8736], ["O", "8f", 0.1114, 0.2752, 0.6215], ["O", "8f", 0.1178, 0.0326, 0.8598]], "relaxed_in": "r²SCAN+U (U = 2.5 eV on Fe and 1.4 eV on Ti)", "starting_structure": "a calculated one from the Materials Project"}, "values": {"conductivity_W_per_m_K": 3.8, "conductivity_by_axis_W_per_m_K": null, "principal_conductivities_W_per_m_K": null, "isotopically_pure_conductivity_W_per_m_K": 3.8, "conductivity_in_100_nm_grains_W_per_m_K": 3.0, "frequency_below_which_heat_is_carried_in_100_nm_grains_cm-1": {"50%": 73, "90%": 212}, "percent_of_heat_by_the_lowest_three_branches_in_100_nm_grains": 60, "lattice_thermal_diffusivity_mm2_per_s": 1.3, "isochoric_heat_capacity_MJ_per_m3_K": 2.92, "heat_carriers": {"median_free_path_nm": 24, "median_speed_km_per_s": 3.1, "median_lifetime_ps": 7.0, "percent_of_heat_capacity_that_carries_half_the_heat": 0.55}, "frequency_below_which_heat_is_carried_cm-1": {"50%": 59, "90%": 187}, "percent_of_heat_by_frequency_cm-1": {"0 to 50": 32, "50 to 75": 28, "75 to 100": 20, "100 to 125": 3, "125 to 150": 3, "150 to 175": 3, "175 to 200": 3, "200 to 225": 3, "225 to 250": 1, "over 250": 5}, "percent_of_heat_by_branch": {"1": 24, "2": 30, "3": 15, "4": 3, "5": 5, "6": 4, "7 to 84": 19}, "modes_that_carry_the_most_heat": [{"branch": 3, "at": "q = (0, 1/7, 0)", "equivalent_wavevectors": 2, "frequency_cm-1": 56, "speed_km_per_s": 6.8, "lifetime_ps": 16, "percent_of_heat": 6.8}, {"branch": 3, "at": "q = (1/3, 0, 0)", "equivalent_wavevectors": 2, "frequency_cm-1": 80, "speed_km_per_s": 6.2, "lifetime_ps": 7.1, "percent_of_heat": 3.9}, {"branch": 2, "at": "q = (0, 1/7, 1/3)", "equivalent_wavevectors": 4, "frequency_cm-1": 50, "speed_km_per_s": 3.4, "lifetime_ps": 14, "percent_of_heat": 3.9}, {"branch": 2, "at": "q = (0, 1/7, 0)", "equivalent_wavevectors": 2, "frequency_cm-1": 29, "speed_km_per_s": 3.6, "lifetime_ps": 33, "percent_of_heat": 3.8}, {"branch": 2, "at": "q = (1/3, 1/7, 0)", "equivalent_wavevectors": 4, "frequency_cm-1": 50, "speed_km_per_s": 3.3, "lifetime_ps": 15, "percent_of_heat": 3.7}, {"branch": 2, "at": "q = (1/3, 0, −1/3)", "equivalent_wavevectors": 2, "frequency_cm-1": 49, "speed_km_per_s": 3.5, "lifetime_ps": 19, "percent_of_heat": 3.3}, {"branch": 1, "at": "q = (0, 1/7, 1/3)", "equivalent_wavevectors": 4, "frequency_cm-1": 39, "speed_km_per_s": 3.5, "lifetime_ps": 11, "percent_of_heat": 3.1}, {"branch": 1, "at": "q = (1/3, 1/7, 0)", "equivalent_wavevectors": 4, "frequency_cm-1": 37, "speed_km_per_s": 3.3, "lifetime_ps": 10, "percent_of_heat": 2.6}], "heat_capacity_weighted_anharmonic_linewidth_percent_of_frequency": 4.1, "cubic_forces_at_classical_thermal_displacements_percent_of_harmonic": 18, "four_phonon_percent_of_heat_carrying_phonons_scattering": 10, "tunnelling_percent_of_conductivity": 22}, "ground_state": {"method": "r²SCAN+U", "program": "dft", "energy_above_hull_meV_per_atom": 9, "magnetic_order": "ferrimagnetic"}, "notes_on_the_results": {"notes": ["Those differ slightly, which adds to the error of any difference between the runs, and can by itself fail a check.", "The direction of the lowest principal value lies 23° from the normal to a and b.", "The values by direction aren't settled, since the mesh of phonons is too coarse for them.", "The conductivity would be 9% higher without four-phonon scattering, and unchanged in the relaxation-time approximation.", "Our own correction for the longest sound waves, which phono3py's mesh samples poorly, gives 16% of the conductivity.", "The grains' walls are taken to scatter every phonon. The conductivity in grains includes 0.83 W/(m K) of tunnelling, which was calculated again with the walls' scattering added to the modes' widths.", "Tunnelling isn't calculated again for the mean values without four-phonon scattering and with one isotope of each element, but is held at 0.83 W/(m K).", "By the fitted force constants, the lowest optical mode at Γ is 71 cm⁻¹, moving the atoms mostly along a, with 58% of its kinetic energy on Fe (34% on Fe3 and 12% on Fe1), 23% on Ti (22% on Ti1) and 19% on O; and the lowest mode of the waves that double the cell, at q = (0, 0, 1/2), is 44 cm⁻¹, moving the atoms mostly along a, with 55% of its kinetic energy on Fe (32% on Fe3 and 12% on Fe2), 24% on O and 21% on Ti (10% on Ti1 and 10% on Ti2). A mode can be low because its atoms are heavy, so these shares needn't show which atom is held most loosely.", "At 300 K its phonons are strongly damped. Heat then also shifts their frequencies, which is left out, and can change the value by a third or more.", "A separate calculation of its harmonic spectrum, by frozen waves, found no imaginary mode at its own wavevectors.", "The remaining notes are on the crystal's structure and ground state.", "The lowest calculated mixture of competing phases rests on the fitted energy of Fe, with which that metal's compounds are usually off by 0.1 eV for each of its atoms, and seldom by over 0.3. Alloys and other metal-rich compounds of Fe are left out in r²SCAN+U, and one of them might lower the mixture."]}, "run_times": {"this_property": ["Drawing of randomly displaced supercells: 3 s on 4 vCPUs (AMD EPYC).", "r²SCAN+U single point, 69 runs (spin-polarised): from 90 s (84 atoms, 2×2×2 k-mesh) to 34 min (140 atoms, 6 k-points) on 16 vCPUs, summing to 11 h.", "r²SCAN+U single point, with its SCF unconverged, 4 runs (spin-polarised): from 18 min (84 atoms, 2×2×2 k-mesh) to 40 min (112 atoms, 6 k-points) on 16 vCPUs (Intel Xeon), summing to 2.0 h.", "r²SCAN+U single point, 4 runs (spin-polarised): from 28 min (112 atoms, 6 k-points) to 61 min (84 atoms, 2×2×2 k-mesh) on 32 vCPUs, summing to 2.7 h.", "r²SCAN+U single point, unfinished (140 atoms, 2×2×2 k-mesh, spin-polarised): 5.0 h on 16 vCPUs (Intel Xeon).", "PBEsol+U single point, 2 runs (28 atoms, 36 k-points, spin-polarised): 43 to 58 s each on 4 vCPUs (Intel Xeon).", "PBEsol+U single point (28 atoms, 120 k-points, spin-polarised): 34 s on 16 vCPUs (Intel Xeon).", "PBEsol+U search for the lowest filling of the orbitals (28 atoms, 15 k-points, spin-polarised, light settings): 4.0 min on 4 vCPUs (Intel Xeon).", "PBEsol+U relaxation (28 atoms, 36 k-points, spin-polarised, 6 steps): 22 s on 16 vCPUs (Intel Xeon).", "PBEsol+U single point with band energies, 3 runs (28 atoms, 120 k-points, spin-polarised): from 31 s (bands at 15 k-points) to 80 s (bands at 53 k-points) on 16 vCPUs (Intel Xeon), summing to 2.7 min.", "PBEsol+U DFPT permittivity and Born charges with their ground state (28 atoms, 75 k-points, further k-points of its own for the field's response, spin-polarised): 8.5 min on 16 vCPUs (Intel Xeon).", "phono3py and FourPhonon, phonon Boltzmann transport with three-phonon scattering and randomly sampled four-phonon processes, after a fit of force constants to given forces (28 atoms, 126 three-phonon q-points): 7.8 min on 16 vCPUs (AMD EPYC).", "Together these used 382 vCPU-hours."]}}